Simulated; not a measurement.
{"film": "amorphous In–Zn oxide (In:Zn = 5:1)", "defect": "one added H", "series": "Added H atoms in amorphous In–Zn oxide (In:Zn = 5:1), from site to site", "method": "Plane-wave PAW DFT in our DFT code, at the one k-point (¼, ¼, ¼) and at the film's own fixed lattice. r²SCAN found the structures, with the middle of a smooth cutoff at 330 eV in the searches and then at 540 eV. HSE06, DD-PBE0 and HISS are single points at those structures, at 510 eV. DD-PBE0 has 1/ε∞ = 0.244 of exact exchange, by the film's calculated ε∞, and HISS is a double range-separated hybrid. An even number of electrons was relaxed without spin, and then tested for a lower magnetic state in r²SCAN, but in the hybrids only at saddles with a narrow gap. \"HSE06, relaxed\" is no single point, but has each structure converged again in HSE06. At each charge DFT relaxed starting structures about the site, and for a full shell that stayed there a learned potential proposed more. The lowest form at the site was taken, which needn't be the lowest in the cell. Where hops were searched, it then settled, step by step, into any lower minimum that it reaches with its electrons kept, either over less than 0.2 eV or, if that minimum is no hop away, by a way no higher than its lowest hop. Values are for the settled form unless they say otherwise. H was searched throughout one sphere, of radius 3.5 Å about an O, so its forms lie at different places. At +1 it's a hydroxyl. At −1 it was searched as H⁻ on metal, and separately as a hydroxyl beside two electrons that metals trap within 4.2 Å of the H, and a level takes the lower of those in each method unless it says otherwise. That second search mostly began by drawing two metals together as the O between them made way. It had no learned potential, hops or settling, so how fast its form arises is unknown, and charge 0 wasn't started from it. A hop moves an O or H by over 1.5 Å to another site, or changes what an H is bonded to. It keeps any trapped electrons at every minimum and saddle on its way, and in r²SCAN has a barrier back of at least 0.15 eV. Its barrier is r²SCAN's highest saddle over the start, with no zero-point energy or correction for images. Where it has several, those within 0.1 eV of that one were tested too, and some lower ones, as where its prefactor is large. Its rate adds the waiting time over any of them that lengthens the wait by a quarter or more in some method. An untested one may still be the slowest. A rate is along that one way, and counts no time in any minimum but the start. A hop's end may fall further. A single hop may be undone, so these aren't the activation energies of diffusion. Climbing-image nudged elastic bands (NEBs) ran towards the likeliest neighbouring minima. A saddle was sought at each hump, and any that converged was relaxed down both sides, until saddles, or NEBs with no hump, joined the two ends, or a few rounds had run. The lowest hops found are given, with each sort of end in turn. Rates are from harmonic transition-state theory with quantum modes and no thermal expansion, times Skodje and Truhlar's tunnelling factor for a parabolic barrier. A prefactor is one saddle's rate divided by exp(−barrier/kT), so it includes the zero-point energy, which the barrier leaves out. Every method's rate has r²SCAN's prefactor, in which any other mode within 15 cm⁻¹ of zero counts as 15. The modes are the whole cell's, at the lower cutoff. Structures and charges are r²SCAN's. In, Ga and Zn count as bonded to O within 2.65, 2.35 and 2.5 Å, and to H within 2.45, 2.2 and 2.25. A bond to O is broken or made if it passes that by 0.15 Å on both sides. Coordinates are in Å from the O, the vacant site, the H or the middle of two H.", "film's_making": "The film is modelled by 7 cubic, periodic and stoichiometric cells of 174 atoms, with no surface and no hydrogen of their own. A learned potential cooled each from a melt, at 30 K/ps from 1,900 to 700 K, at no pressure. Most compositions were cooled more slowly, but those like this one then tend to crystallise. 1 more of this film's cells was dropped for beginning to crystallise. r²SCAN relaxed the cells to zero pressure, though a cube keeps a shear stress of about 1 GPa, and aged them: it put a vacancy (neutral, and +2) or a proton at each O, or a hydride beside each metal atom, relaxed, undid that and relaxed again, and kept any form that was over 0.04 eV lower with no O–O or metal–metal bond. A wider search can still find lower ones. A sputtered or ALD film isn't made so, and its structure may differ.", "known_errors": "At 34 sites r²SCAN's search was repeated with twice the effort and another seed. Of their 50 lowest barriers, 37 stayed within 0.05 eV. The rest moved by a median of 24%, and three several-fold, mostly as the defect began in another form. At the full cutoff and with opposite finite differences, 12 hops' r²SCAN prefactors moved by 0.08 of a decade (root mean square; 20%), but the harmonic approximation itself wasn't tested. Converged again in cells eight times as large, in r²SCAN at the lower cutoff, 61 barriers moved by 0.10 eV (root mean square; 12% of their mean), and most where the defect rearranges the film widely. Nine more had saddles whose filled level lay over r²SCAN's conduction edge or within 0.3 eV of it, and at least four of those ionised. Even with their electrons kept at the defect, the nine fell by 25% on average (17% in HSE06 at those structures), and two by over 75%. At the same structures, 31 r²SCAN barriers differed in VASP by 0.05 eV (root mean square; 6%). Against the RPA at the same structures, 36 barriers of defects with H were on average 12% lower in r²SCAN, and 7 to 8% in HSE06 and DD-PBE0, while HISS's scattered by 12%. For 24 of bare vacancies, the root mean square difference was 5% in HSE06 and DD-PBE0, 10% in r²SCAN and 14% in HISS. ", "lab_check": "We found no measurement of single hops in a film, or of H⁻'s, so only H⁺'s long-range diffusion was tested. For H⁺ in crystalline In₂O₃, HSE06's diffusivity at 450 °C was 6 times the measured one, within our bar of 30 times, but its activation energy was 44% (0.21 eV) too high, which misses our bar of 25%. In amorphous InGaZnO₄, HSE06's diffusivity (a geometric mean of eight cells) was off from four measured ones by a factor of 12 (from the logarithms' root mean square), within the bar of 30, being about 12 times too low at 100 °C and 19 times too high at 400. Its activation energy was 54% (0.44 eV) over the slope through those four, which misses the bar of 25%, and the other methods' were 46 to 68% over. The search was widened after the first comparison, in which HSE06 had a factor of 14 and 61%. The four are from one study, by way of a later paper's figure, of films rich in H whose ratio we took to be 1:1:1, and don't lie on one line: deuterium's slope up to 200 °C is 0.89 eV, and H's from 300 °C is 1.29. In crystalline ZnO, where we set no bar as measured slopes disagree, HSE06's diffusivity at 300 °C was about 85 times two measured ones, which traps may lower. Models of films' anneals and transistors' drift that were built on like calculations have missed their tests against measurements.", "cell": {"atoms": "In60 Zn12 O102", "side_Å": 13.26, "film's_density_g/cm³": 6.63}, "site": "cell 7, site 89, an O that was chosen at random, apart from its cell's others", "charges": [{"charge": "+1", "start": {"hydrogen_is": "a hydroxyl", "hydrogen": [{"nearest_O_Å": 1.026, "next_O_Å": 1.53, "between_those_O_Å": 2.55, "nearest_O's_metals": "Zn at 1.98 Å (4 O), Zn at 2.12 Å (5 O), In at 2.21 Å (6 O)", "Bader_charge_e": 0.62}]}, "search": "30 relaxations at neighbouring places, 62 NEBs and 68 saddles, after pooling with another search in this cell", "hops": [{"hop": "the proton moves to another O", "saddles_on_the_way": 3, "at_the_highest": "a rearrangement on the way", "H_moves_Å": [0.64], "film's_change": {"furthest_move": "O by 1.77 Å", "move_over_0.5_Å": "7 O, 1 Zn and 1 In", "bonds_broken": "4 In–O and 4 Zn–O", "bonds_made": "7 In–O and 3 Zn–O"}, "saddle": {"its_unstable_mode_moves_most": "O", "hydrogen": [{"nearest_O_Å": 0.968, "next_O_Å": 2.12, "between_those_O_Å": 2.85, "nearest_O's_metals": "In at 2.16 Å (6 O), In at 2.25 Å (6 O)", "Bader_charge_e": 0.56}], "moving_O's_metals": "Zn at 1.90 Å (4 O), In at 2.05 Å (5 O), In at 2.18 Å (6 O)", "atoms_within_3.5_Å_of_the_moving_O_xyz": "O 0.00 0.00 0.00; Zn 1.45 -0.51 1.12; In -1.56 -0.52 -1.23; H -0.91 -0.96 1.66; In -0.87 1.79 0.89; O 1.13 1.46 1.78; O -2.74 0.71 0.20; O -1.59 -1.65 1.69; O -0.20 2.71 -0.87; O 0.29 -2.39 -1.59; In 1.22 1.68 -2.12; O -0.57 0.38 -2.99; O 2.87 -1.56 0.12; Zn -0.37 -3.26 0.07; O -1.81 0.95 2.76", "imaginary_wavenumber_cm⁻¹": 88}, "end": {"hydrogen_is": "a hydroxyl", "hydrogen": [{"nearest_O_Å": 0.969, "next_O_Å": 2.27, "between_those_O_Å": 2.83, "nearest_O's_metals": "In at 2.22 Å (6 O), In at 2.33 Å (6 O), Zn at 2.47 Å (5 O)", "Bader_charge_e": 0.55}]}, "end_over_the_start_eV": {"r²SCAN": 0.25, "HSE06": 0.57, "DD-PBE0": 0.55, "HISS": 0.89, "HSE06, relaxed": 0.57}, "barrier_eV": {"r²SCAN": 0.4, "HSE06": 0.62, "DD-PBE0": 0.6, "HISS": 0.8, "HSE06, relaxed": 0.63}, "barrier's_range_across_methods": {"eV": 0.39, "percent_of_their_mean": 64}, "zero-point_change_eV": -0.07, "other_saddles_that_slow_it": [{"over_r²SCAN's_highest_eV": {"r²SCAN": -0.35, "HSE06": -0.53, "DD-PBE0": -0.51, "HISS": -0.67}, "imaginary_wavenumber_cm⁻¹": 564, "zero-point_change_eV": -0.11, "prefactor_THz": {"100 °C": 130.0, "250 °C": 60.0, "400 °C": 40.0}}, {"over_r²SCAN's_highest_eV": {"r²SCAN": -0.37, "HSE06": -0.52, "DD-PBE0": -0.51, "HISS": -0.65}, "imaginary_wavenumber_cm⁻¹": 65, "zero-point_change_eV": -0.03, "prefactor_THz": {"100 °C": 8.1, "250 °C": 7.4, "400 °C": 7.1}}], "rates": {"100 °C": {"prefactor_THz": 4400.0, "log10_of_the_rate_per_second": {"r²SCAN": 10.2, "HSE06": 7.3, "DD-PBE0": 7.5, "HISS": 4.9, "HSE06, relaxed": 7.1}, "range_in_decades": 5.3, "H's_rate_over_D's": 0.8}, "250 °C": {"prefactor_THz": 4500.0, "log10_of_the_rate_per_second": {"r²SCAN": 11.7, "HSE06": 9.7, "DD-PBE0": 9.9, "HISS": 8.0, "HSE06, relaxed": 9.6}, "range_in_decades": 3.7, "H's_rate_over_D's": 0.9}, "400 °C": {"prefactor_THz": 4800.0, "log10_of_the_rate_per_second": {"r²SCAN": 12.3, "HSE06": 11.0, "DD-PBE0": 11.1, "HISS": 9.7, "HSE06, relaxed": 10.9}, "range_in_decades": 2.5, "H's_rate_over_D's": 1.0}}, "notes": ["In HSE06 and HISS there is little or no barrier back, so the end wouldn't last.", "Its prefactor is unusually large, as the modes are much softer at the saddle. The harmonic rate may be too high.", "Its rates, and H's over D's (in r²SCAN), count the other saddles given too, while the barrier and the prefactor beside them are those of r²SCAN's highest alone. A height over it is from single points at both saddles, as the search left them, with spin tested only at a narrow gap. Relaxed HSE06 takes HSE06's."]}, {"hop": "the proton moves to another O", "saddles_on_the_way": 4, "H_moves_Å": [1.94], "film's_change": {"furthest_move": "Zn by 0.99 Å", "move_over_0.5_Å": "1 Zn, 4 O and 1 In", "bonds_broken": "3 In–O and 1 Zn–O", "bonds_made": "4 In–O and 2 Zn–O"}, "saddle": {"its_unstable_mode_moves_most": "H", "hydrogen": [{"nearest_O_Å": 1.197, "next_O_Å": 1.22, "between_those_O_Å": 2.39, "nearest_O's_metals": "Zn at 2.05 Å (5 O), In at 2.20 Å (6 O), In at 2.47 Å (6 O)", "Bader_charge_e": 0.6}], "atoms_within_3.5_Å_of_the_moving_H_xyz": "H 0.00 0.00 0.00; O 0.31 -0.85 -0.78; O -0.01 0.73 0.98; In 1.60 -0.65 1.31; In -1.07 2.34 0.18; O -2.23 1.00 -0.84; In -1.49 -0.63 -2.03; Zn 2.05 -0.19 -1.65; O -0.17 -1.73 2.01; Zn -1.14 0.05 2.58; In -1.45 -2.51 0.60; O 2.00 2.02 -1.33; O 3.13 -0.71 -0.09; O -2.90 -1.67 -0.61", "imaginary_wavenumber_cm⁻¹": 711}, "end": {"hydrogen_is": "a hydroxyl", "hydrogen": [{"nearest_O_Å": 0.981, "next_O_Å": 1.81, "between_those_O_Å": 2.68, "nearest_O's_metals": "Zn at 2.07 Å (5 O), In at 2.26 Å (6 O), In at 2.41 Å (6 O)", "Bader_charge_e": 0.58}]}, "end_over_the_start_eV": {"r²SCAN": 0.5, "HSE06": 0.52, "DD-PBE0": 0.53, "HISS": 0.62, "HSE06, relaxed": 0.51}, "barrier_eV": {"r²SCAN": 0.81, "HSE06": 0.92, "DD-PBE0": 0.92, "HISS": 1.16, "HSE06, relaxed": 0.9}, "barrier's_range_across_methods": {"eV": 0.35, "percent_of_their_mean": 37}, "zero-point_change_eV": -0.17, "other_saddles_that_slow_it": [{"over_r²SCAN's_highest_eV": {"r²SCAN": -0.18, "HSE06": -0.2, "DD-PBE0": -0.21, "HISS": -0.35}, "imaginary_wavenumber_cm⁻¹": 448, "zero-point_change_eV": -0.05, "prefactor_THz": {"100 °C": 740.0, "250 °C": 790.0, "400 °C": 880.0}}], "rates": {"100 °C": {"prefactor_THz": 91000.0, "log10_of_the_rate_per_second": {"r²SCAN": 5.9, "HSE06": 4.4, "DD-PBE0": 4.4, "HISS": 1.3, "HSE06, relaxed": 4.7}, "range_in_decades": 4.6, "H's_rate_over_D's": 2.5}, "250 °C": {"prefactor_THz": 31000.0, "log10_of_the_rate_per_second": {"r²SCAN": 8.5, "HSE06": 7.4, "DD-PBE0": 7.4, "HISS": 5.3, "HSE06, relaxed": 7.6}, "range_in_decades": 3.2, "H's_rate_over_D's": 1.8}, "400 °C": {"prefactor_THz": 18000.0, "log10_of_the_rate_per_second": {"r²SCAN": 9.9, "HSE06": 9.1, "DD-PBE0": 9.2, "HISS": 7.6, "HSE06, relaxed": 9.3}, "range_in_decades": 2.4, "H's_rate_over_D's": 1.5}}, "notes": ["Its prefactor is unusually large, as the modes are much softer at the saddle. The harmonic rate may be too high.", "Its rates, and H's over D's (in r²SCAN), count the other saddle given too, while the barrier and the prefactor beside them are those of r²SCAN's highest alone. A height over it is from single points at both saddles, as the search left them, with spin tested only at a narrow gap. Relaxed HSE06 takes HSE06's."]}, {"hop": "the proton moves to another O", "saddles_on_the_way": 8, "H_moves_Å": [5.73], "film's_change": {"furthest_move": "O by 1.43 Å", "move_over_0.5_Å": "6 O and 1 Zn", "bonds_broken": "3 In–O and 2 Zn–O", "bonds_made": "3 In–O and 2 Zn–O"}, "saddle": {"its_unstable_mode_moves_most": "H", "hydrogen": [{"nearest_O_Å": 1.181, "next_O_Å": 1.23, "between_those_O_Å": 2.38, "nearest_O's_metals": "In at 2.10 Å (5 O), In at 2.18 Å (6 O), Zn at 2.18 Å (5 O)", "Bader_charge_e": 0.6}], "atoms_within_3.5_Å_of_the_moving_H_xyz": "H 0.00 0.00 0.00; O 1.01 0.24 0.56; O -1.16 -0.32 -0.25; Zn -0.82 0.29 1.74; Zn -0.64 -2.05 -0.99; In 1.92 0.45 -1.32; O 0.67 -1.01 -2.31; In 2.12 -1.56 1.10; O 0.46 -2.74 0.67; In -2.91 0.61 -0.80; O -2.46 1.53 1.25; O 0.51 3.21 -0.32; O -0.98 -1.34 2.82; O 2.88 -1.49 -0.96; O 1.15 1.71 -2.75; O -0.48 2.04 2.72", "imaginary_wavenumber_cm⁻¹": 605}, "end": {"hydrogen_is": "a hydroxyl", "hydrogen": [{"nearest_O_Å": 1.008, "next_O_Å": 1.57, "between_those_O_Å": 2.56, "nearest_O's_metals": "In at 2.10 Å (5 O), In at 2.30 Å (6 O), In at 2.44 Å (5 O)", "Bader_charge_e": 0.64}]}, "end_over_the_start_eV": {"r²SCAN": 0.48, "HSE06": 0.41, "DD-PBE0": 0.41, "HISS": 0.38}, "barrier_eV": {"r²SCAN": 0.84, "HSE06": 0.75, "DD-PBE0": 0.76, "HISS": 0.73}, "barrier's_range_across_methods": {"eV": 0.12, "percent_of_their_mean": 15}, "zero-point_change_eV": -0.09, "other_saddles_that_slow_it": [{"over_r²SCAN's_highest_eV": {"r²SCAN": -0.01, "HSE06": 0.03, "DD-PBE0": 0.02, "HISS": 0.03}, "imaginary_wavenumber_cm⁻¹": 208, "zero-point_change_eV": 0.0, "prefactor_THz": {"100 °C": 100.0, "250 °C": 130.0, "400 °C": 160.0}}, {"over_r²SCAN's_highest_eV": {"r²SCAN": -0.18, "HSE06": -0.03, "DD-PBE0": -0.04, "HISS": 0.07}, "imaginary_wavenumber_cm⁻¹": 56, "zero-point_change_eV": 0.0, "prefactor_THz": {"100 °C": 8.9, "250 °C": 11.0, "400 °C": 13.0}}, {"over_r²SCAN's_highest_eV": {"r²SCAN": -0.19, "HSE06": -0.07, "DD-PBE0": -0.07, "HISS": 0.01}, "imaginary_wavenumber_cm⁻¹": 537, "zero-point_change_eV": -0.1, "prefactor_THz": {"100 °C": 370.0, "250 °C": 180.0, "400 °C": 130.0}}, {"over_r²SCAN's_highest_eV": {"r²SCAN": -0.21, "HSE06": -0.16, "DD-PBE0": -0.17, "HISS": -0.16}, "imaginary_wavenumber_cm⁻¹": 66, "zero-point_change_eV": 0.01, "prefactor_THz": {"100 °C": 44.0, "250 °C": 56.0, "400 °C": 65.0}}, {"over_r²SCAN's_highest_eV": {"r²SCAN": -0.35, "HSE06": -0.22, "DD-PBE0": -0.23, "HISS": -0.13}, "imaginary_wavenumber_cm⁻¹": 105, "zero-point_change_eV": -0.02, "prefactor_THz": {"100 °C": 60.0, "250 °C": 75.0, "400 °C": 88.0}}], "rates": {"100 °C": {"prefactor_THz": 960.0, "log10_of_the_rate_per_second": {"r²SCAN": 2.7, "HSE06": 2.9, "DD-PBE0": 2.9, "HISS": 2.1}, "range_in_decades": 0.8, "H's_rate_over_D's": 1.2}, "250 °C": {"prefactor_THz": 530.0, "log10_of_the_rate_per_second": {"r²SCAN": 5.9, "HSE06": 5.9, "DD-PBE0": 5.9, "HISS": 5.3}, "range_in_decades": 0.6, "H's_rate_over_D's": 1.2}, "400 °C": {"prefactor_THz": 390.0, "log10_of_the_rate_per_second": {"r²SCAN": 7.6, "HSE06": 7.5, "DD-PBE0": 7.5, "HISS": 7.1}, "range_in_decades": 0.5, "H's_rate_over_D's": 1.1}}, "notes": ["At the saddle, relaxing in HSE06 led to another structure, with a move of 0.8 Å, so that has no value.", "At the end, relaxing in HSE06 led to another structure, with a move of 0.6 Å, so that has no value.", "Its rates, and H's over D's (in r²SCAN), count the other saddles given too, while the barrier and the prefactor beside them are those of r²SCAN's highest alone. A height over it is from single points at both saddles, as the search left them, with spin tested only at a narrow gap."]}], "notes": ["It also shifts to and from a neighbouring place, over less than 0.2 eV and with too low a barrier back to count as a hop."]}, {"charge": "−1", "start": {"hydrogen_is": "H on metal", "hydrogen": [{"nearest_O_Å": 2.669, "its_metals": "In at 1.91 Å (5 O), In at 1.94 Å (5 O)", "Bader_charge_e": -0.46}]}, "search": "43 relaxations at neighbouring places, 13 NEBs and 22 saddles", "ionising": "It can give electrons to the conduction band, as it becomes a hydroxyl. In r²SCAN the lowest such way found has its top 1.45 eV over the start. That is only an upper bound, and has no rate, since the band lies well over its true edge at this k-point.", "hops": [{"hop": "H moves among the metals", "saddles_on_the_way": 1, "H_moves_Å": [1.72], "film's_change": {"furthest_move": "O by 2.31 Å", "move_over_0.5_Å": "12 O, 2 In and 1 Zn", "bonds_broken": "7 In–O and 2 Zn–O", "bonds_made": "6 In–O and 1 Zn–O"}, "saddle": {"its_unstable_mode_moves_most": "O", "hydrogen": [{"nearest_O_Å": 2.29, "its_metals": "In at 1.82 Å (4 O), In at 2.03 Å (5 O)", "Bader_charge_e": -0.43}], "moving_O's_metals": "In at 2.04 Å (4 O), In at 2.16 Å (6 O), In at 2.21 Å (5 O)", "atoms_within_3.5_Å_of_the_moving_O_xyz": "O 0.00 0.00 0.00; In 0.29 1.90 -0.70; In -0.12 -0.41 2.11; In -1.81 -1.14 -0.54; O -1.48 -1.93 1.35; In 0.85 -0.63 -2.63; O -1.18 -0.78 -2.48; O -2.75 0.77 -0.58; O 1.26 -1.98 1.92; O 2.26 2.07 -0.30; O -0.14 1.70 -2.74; O 1.34 0.85 2.86; In 0.33 -3.36 0.70; O -1.43 1.07 2.97", "imaginary_wavenumber_cm⁻¹": 34}, "end": {"hydrogen_is": "H on metal", "hydrogen": [{"nearest_O_Å": 2.461, "its_metals": "In at 1.84 Å (5 O), In at 1.88 Å (5 O)", "Bader_charge_e": -0.46}]}, "end_over_the_start_eV": {"r²SCAN": 1.1, "HSE06": 1.13, "DD-PBE0": 1.13, "HISS": 1.3, "HSE06, relaxed": 1.13}, "barrier_eV": {"r²SCAN": 1.31, "HSE06": 1.27, "DD-PBE0": 1.27, "HISS": 1.34, "HSE06, relaxed": 1.26}, "barrier's_range_across_methods": {"eV": 0.09, "percent_of_their_mean": 7}, "zero-point_change_eV": 0.04, "rates": {"100 °C": {"prefactor_THz": 4.0, "log10_of_the_rate_per_second": {"r²SCAN": -5.2, "HSE06": -4.6, "DD-PBE0": -4.6, "HISS": -5.5, "HSE06, relaxed": -4.4}, "range_in_decades": 1.1, "H's_rate_over_D's": 0.9}, "250 °C": {"prefactor_THz": 5.3, "log10_of_the_rate_per_second": {"r²SCAN": 0.1, "HSE06": 0.5, "DD-PBE0": 0.5, "HISS": -0.2, "HSE06, relaxed": 0.6}, "range_in_decades": 0.8, "H's_rate_over_D's": 1.0}, "400 °C": {"prefactor_THz": 6.0, "log10_of_the_rate_per_second": {"r²SCAN": 2.9, "HSE06": 3.3, "DD-PBE0": 3.3, "HISS": 2.7, "HSE06, relaxed": 3.4}, "range_in_decades": 0.6, "H's_rate_over_D's": 1.0}}, "notes": ["In HISS there is little or no barrier back, so the end wouldn't last."]}]}], "note_on_the_runs": "A run of rough relaxations has up to four, with the time of all and the steps of the longest.", "run_times": ["rough r²SCAN relaxations of a search, in our DFT code, 21 runs (175 atoms): 75 to 750 s each on 8 vCPUs (AMD EPYC, Intel Xeon).", "rough r²SCAN bands, with their saddles and descents, in our DFT code, 75 runs (175 atoms): 93 to 2,885 s each on 8 vCPUs (AMD EPYC, Intel Xeon).", "a rough r²SCAN saddle and its descents, in our DFT code (175 atoms): 438 s on 4 vCPUs (AMD EPYC 9755).", "r²SCAN saddle search and single point, in our DFT code, 5 runs (175 atoms): 235 to 1,243 s each on 8 vCPUs (AMD EPYC, AMD EPYC 9755, Intel Xeon).", "single points in HSE06, DD-PBE0, HISS, with the search for lower states, in our DFT code, 6 runs (175 atoms): 41 to 44 s each on one H100.", "HSE06 saddle search and single point, in our DFT code, 3 runs (175 atoms): 34 to 71 s each on one H100.", "r²SCAN relaxation and single point, in our DFT code, 4 runs (175 atoms): 249 to 298 s each on 8 vCPUs (AMD EPYC, AMD EPYC 9755, Intel Xeon).", "HSE06 relaxation and single point, in our DFT code, 2 runs (175 atoms): 24 to 32 s each on one H100.", "the whole cell's rough r²SCAN force constants, by finite differences, in our DFT code, 5 runs (175 atoms): 13,898 to 27,917 s each on 4 vCPUs (AMD EPYC, Intel Xeon).", "the whole cell's rough r²SCAN force constants, by finite differences, in our DFT code, 9 runs (175 atoms): 201 to 299 s each on one H100.", "HSE06 saddle search and single point, in our DFT code (175 atoms): 1,426 s on 16 vCPUs (Intel Xeon).", "single points in HSE06, DD-PBE0, HISS, with the search for lower states, in our DFT code, 2 runs (175 atoms): 971 to 1,686 s each on 16 vCPUs (AMD EPYC, Intel Xeon).", "HSE06 relaxation and single point, in our DFT code, 2 runs (175 atoms): 618 to 1,408 s each on 16 vCPUs (Intel Xeon).", "single points in r²SCAN, HSE06, DD-PBE0, HISS, with the search for lower states, in our DFT code, 11 runs (175 atoms): 41 to 60 s each on one H100."]}